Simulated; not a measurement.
{"formula": "YVO2(SeO3)2", "space_group": "Aem2", "property": "surface energy and band edges", "of": {"face": "(1 1 0)", "termination": "O, with O at 0.27 Å and O at 0.61 Å beneath it as cut"}, "method": {"name": "r²SCAN on a slab, with HSE06 for the band edges that are marked so", "program": "dft", "known_error": "In our tests on ten faces, ionisation energies were on average 0.4 eV off in HSE06 and 0.8 in r²SCAN, and up to 1.1 and 1.7 too low (MgO), and seven faces' affinities 0.3 and 0.4 eV off on average, and up to 0.9 and 1.2; the surface energy is untested."}, "notes": ["The cut isn't flat, but goes round some atoms.", "The cut breaks 3.9 Se–O (1.71 to 1.73 Å), 3.9 Y–O (2.31 to 2.33 Å) and 1.9 V–O (1.87 Å) bonds per nm², for the two new faces together.", "The slab is bare and stoichiometric. A learned potential (PET-OMat) chose its cut and starting positions, from which r²SCAN relaxed it, with its middle held. A reconstruction may have been missed.", "The remaining notes are on the crystal's structure and ground state.", "The gap in r²SCAN is typically 20 to 30% too narrow, by our tests."], "caution": "Some of these results are doubtful; see the notes after them.", "values": {"surface_energy_J_per_m2": 0.39, "ionisation_energy_eV": 7.48, "electron_affinity_eV": 6.01, "ionisation_energy_hse06_eV": 8.3, "electron_affinity_hse06_eV": 5.72, "gap_at_face_eV": 1.47, "tensile_surface_stress_averaged_over_directions_N_per_m": 0.0, "outer_atoms_move_out_from_slab_middle_A": {"O": 0.2}}, "structure": {"cell": {"a": 10.58, "b": 7.255, "c": 8.055}, "sites": [["Y", "4a", 0, 0, 0], ["V", "4b", 0.5, 0, 0.0095], ["Se", "4c", 0.2021, 0.25, 0.311], ["Se", "4c", 0.2738, 0.25, 0.8523], ["O", "4b", 0.5, 0, 0.2079], ["O", "4c", 0.1229, 0.25, 0.9269], ["O", "4c", 0.1375, 0.25, 0.5093], ["O", "4c", 0.4664, 0.25, 0.4711], ["O", "8d", 0.1122, 0.0697, 0.2433], ["O", "8d", 0.3242, 0.0626, 0.9665]], "relaxed_in": "r²SCAN", "starting_structure": "a measured one from the Crystallography Open Database", "slab": {"atoms": 144, "thickness_A": 18.0, "surface_cell": {"a": 8.05, "b": 12.83, "gamma": 90.0}}}, "ground_state": {"method": "r²SCAN", "program": "dft", "energy_above_hull_meV_per_atom": 14, "magnetic_order": "none"}, "notes_on_the_results": {"notes": ["Relaxing forms new Se–O bonds of 1.68 Å in place of severed ones.", "It moves O atoms by up to 4.4 Å, so the values are of a face that has rearranged, and may no longer end as it was cut.", "The surface energy isn't converged with thickness: a thinner slab gives 0.5 J/m².", "Relaxed in a learned potential, the crystal itself gains a little by distorting, which may have lowered this surface energy by up to 0.03 J/m².", "Another cut of this face gives 0.7 J/m²."]}, "run_times": {"this_property": ["The learned potential PET-OMat, first guess at the structure, which DFT may not use (24 atoms): 14 s on 4 vCPUs (AMD EPYC).", "The learned potential PET-OMat, screening and relaxations of candidate slabs, 6 runs (at most 128 atoms): from 2.2 min (1 face) to 11 min (12 faces) on 16 vCPUs (AMD EPYC), summing to 28 min.", "r²SCAN single point, 31 runs: from 17 s (96 atoms, 2 k-points, cell with vacuum) to 8.8 min (120 atoms, 40 k-points, cell with vacuum) on 16 vCPUs (AMD EPYC), summing to 85 min.", "r²SCAN single point, 7 runs (24 atoms): from 16 s (40 k-points) to 42 s (54 k-points) on 4 vCPUs, summing to 3.8 min.", "r²SCAN relaxation in a fixed cell, 7 runs (cell with vacuum): from 94 s (144 atoms, 4 k-points, 9 steps) to 5.2 min (120 atoms, 25 k-points, 6 steps) on 16 vCPUs (AMD EPYC), summing to 22 min.", "r²SCAN single point with band energies, 3 runs (cell with vacuum): from 3.3 min (144 atoms, 6 k-points, bands at 14 k-points) to 7.5 min (120 atoms, 64 k-points, bands at 15 k-points) on 16 vCPUs (AMD EPYC), summing to 14 min.", "r²SCAN single point with band energies, 2 runs (24 atoms, bands at 1 k-point): 21 s (32 k-points) and 30 s (75 k-points) on 4 vCPUs (AMD EPYC).", "HSE06 single point with band energies (24 atoms, 75 k-points, bands at 1 k-point): 75 s on 16 vCPUs (AMD EPYC).", "HSE06 single point, 2 runs (96 atoms, 2 k-points, cell with vacuum): 1.7 to 1.9 min each on 16 vCPUs (AMD EPYC).", "Together these used 41 vCPU-hours.", "These runs were for 10 cuts of its faces together."]}}